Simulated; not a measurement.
{"formula": "Rh4Zn2GaGe", "space_group": "P4/mmm", "property": "core-level shift in X-ray photoemission", "of": {"line": "Ge 3d", "reference": "germanium, in space group 227"}, "method": {"name": "r²SCAN without spin–orbit coupling, with a core electron lifted to the Fermi level on one atom in a supercell of 32 atoms, and the valence electrons relaxed (ΔSCF). Our own script subtracts the reference crystal's result", "program": "VASP 6.6.1, with our DFT code and pydefect 0.10.1 for a charged supercell's images", "known_error": "In our tests on 43 lines of metals it missed the measured shifts by 0.3 eV on average, and Pd's and Pt's in intermetallics were about 0.6 too high."}, "notes": ["The reference is counted from its valence band's top, so the shift is higher than it would be from its Fermi level, by up to its gap. The reference's hole is corrected for its periodic images, and that is subtracted with it.", "A positive shift is a higher binding energy than the reference's. The initial-state part is from the level's depth in the ground state, and the screening part is positive where the hole is screened less well than in the reference. Satellites, vibrations and surfaces are left out.", "The level's depth is from the crystal's own cell, and the screening part from two runs of the supercell with the same settings, with the hole and without. There the hole's atom is a species of its own, and the others may have softer PAW files.", "The reference was calculated at its measured structure."], "structure": {"cell": {"a": 4.228, "c": 5.976}, "sites": [["Rh", "4i", 0, 0.5, 0.2466], ["Zn", "1a", 0, 0, 0], ["Zn", "1d", 0.5, 0.5, 0.5], ["Ga", "1b", 0, 0, 0.5], ["Ge", "1c", 0.5, 0.5, 0]], "relaxed_in": "r²SCAN", "starting_structure": "a calculated one from the Open Quantum Materials Database"}, "values": {"binding_energy_from_the_fermi_level_eV": 29.66, "binding_energy_shift_eV": 0.3, "initial_state_part_eV": 0.56, "screening_part_eV": -0.26, "counted_from": "the Fermi level", "reference_counted_from": "the valence band's top"}, "ground_state": {"method": "r²SCAN", "program": "our DFT code", "energy_above_hull_meV_per_atom": 1, "magnetic_order": "none"}, "run_times": {"this_property": ["Our DFT code, r²SCAN DFPT permittivity and Born charges with their ground state (2 atoms, 9×9×9 k-mesh, further k-points of its own for the field's response): 6 s on 4 vCPUs (AMD EPYC).", "pydefect, image-charge correction: 3 s on 4 vCPUs (AMD EPYC).", "Its runs, timed or not, include those on its reference."]}}